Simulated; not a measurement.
{"formula": "Ga2TeSe2", "space_group": "I4_1md", "property": "self-trapping of a carrier as a small polaron", "of": {"carrier": "hole"}, "method": {"name": "r²SCAN+rVV10 supercell at one k-point, searched from several distortions in PBEsol, with the carrier's self-interaction avoided by taking its energy from an orbital of the distorted, neutral cell and its forces from a run with a twentieth of it, and corrected for the cell's size", "program": "VASP 6.6.1, with our DFT code for the permittivities, and pydefect 0.10.1 for the correction", "known_error": "In 34 cases in oxides and halides, of which only three were free holes, it agreed with measurement on whether a carrier traps itself."}, "notes": ["A starting distortion around a single atom was calculated for Te and Se, and for no other element.", "The values leave out spin–orbit coupling.", "The remaining notes are on the crystal's structure and ground state.", "The gap in r²SCAN+rVV10 is typically 20 to 30% too narrow, by our tests.", "With spin–orbit coupling a gap in r²SCAN+rVV10 is usually too narrow, so it needn't be nearer the real one than the gap without."], "caution": "Some of these results are doubtful; see the notes after them.", "structure": {"cell": {"a": 7.279, "c": 10.672}, "sites": [["Ga", "8b", 0, 0.2252, 0], ["Te", "4a", 0, 0, 0.5994], ["Se", "8b", 0, 0.2497, 0.2256]], "relaxed_in": "r²SCAN+rVV10", "starting_structure": "a calculated one from the Materials Project"}, "values": {"trapping_energy_eV": 0.0}, "ground_state": {"method": "r²SCAN+rVV10", "program": "our DFT code", "energy_above_hull_meV_per_atom": 0, "magnetic_order": "none"}, "notes_on_the_results": {"notes": ["The supercell has 50 atoms, and its images lie 10.7 Å apart. In that cell, at one mean-value k-point, away from Γ, VASP relaxed five starting distortions with PBEsol, and then with r²SCAN+rVV10 the lowest that stayed localised and the likeliest that didn't. In r²SCAN+rVV10, at that k-point, the undistorted cell's highest filled orbital is 51% on Te, 41% on Se and 8% on Ga, counting only what lies within spheres about the atoms.", "No self-trapped hole was found. Held on a single Te (one with 2 Ga neighbours), it costs 0.06 eV more than a free hole at the valence-band top, and is on the verge of spreading out. So the trapping energy is given as 0, though that cost is within this method's error. A large polaron, wider than the cell, isn't ruled out."]}, "run_times": {"this_property": ["Our DFT code, r²SCAN single point, 2 runs (10 atoms): 11 s (75 k-points) and 16 s (5×5×5 k-mesh) on 4 vCPUs (Intel Xeon 6975P-C).", "Our DFT code, r²SCAN single point with band energies, 2 runs (10 atoms, 75 k-points): 20 s (bands at 18 k-points) and 23 s (bands at 43 k-points) on 4 vCPUs (Intel Xeon 6975P-C).", "Our DFT code, r²SCAN DFPT Γ-point phonons, permittivity and Born charges with their ground state (10 atoms, 75 k-points, further k-points of its own for the field's response): 49 s on 16 vCPUs (AMD EPYC).", "pydefect, finite-size charge corrections, 4 runs: 2 to 4 s each on 4 vCPUs, summing to 12 s."]}}